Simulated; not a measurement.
{"material": "amorphous Si₀.₅Ti₀.₅O₁.₂₂N₀.₅₂ on 4H-SiC", "family": "amorphous insulators on GaN and silicon carbide", "design": {"channel": "4H-SiC", "host": "Si", "guest": "Ti", "share": 0.5, "nitrogen": 0.3}, "what": "one periodic stack of amorphous Si₀.₅Ti₀.₅O₁.₂₂N₀.₅₂ and 4H-SiC(0001), with two interfaces", "formula": "Ti20C120H24N24O56Si140", "method": "Quenched from the melt with the learned potential PET-MAD, and partly relaxed in r²SCAN with the channel's inner planes held. The barriers use this stack's line-up, HSE06 edges for the channel, and dielectric-dependent PBE0 edges for the vibrating glass. The channel is two mirrored halves, whose backs are capped with hydrogen and face each other across a gap.", "check_against_measurements": {"summary": "Barriers for holes were compared with 18 photoemission values from three groups, mostly of simple oxides on GaN. A change of insulator within one group's values was 0.63 eV off, against 1.03 eV for predicting no change, but among the metal oxides alone it was hardly better than predicting no change. Barriers for electrons failed the same check (1.6 eV off, no better than no change), and oxynitrides, the interface's own dipole and the other properties are unchecked.", "properties": {"barrier for holes": {"bar": "missed, with an error in a change of 0.63 eV, where 0.5 was allowed and predicting no change gives 1.03", "least_change_taken_as_resolved": "0.65 eV"}}, "failed": {"barrier for electrons": "an error in a change of 1.63 eV, against a bar of 0.50 and 1.60 for predicting no change"}}, "known_limit": "Against 12 measured cases on GaN and SiC, ten of this method's conduction edges were within about 0.8 eV, as often high as low. MgO's was about 3 eV too low, and that of an oxide of Al and Ti 1.5 eV too high. So a change in the barrier for electrons between insulators was no better than predicting none.", "caveats": ["By our own rule, a cell is partly crystallised if its cations' strongest Bragg peak is over half a perfect crystal's. Glassy ones have 0.15 to 0.4 of it, and some lie between.", "The hybrid's gaps of these glasses can miss those of real films by about 2 eV either way. Silica's is 9.9 eV against a measured 8.9 (Afanas'ev and Stesmans, 2000), and MgO's barriers on GaN are 2.3 eV for holes and 0.1 for electrons, against a measured 1.2 and 2.8 (Supardan and colleagues, 2019)."], "against_photoemission": "This very pair wasn't compared. In the check's SiO₂ on 4H-SiC, the insulator's conduction edge over the channel's valence edge is 0.13 eV above one group's measured value, and the barrier for holes is 0.88 eV above one group's measured value. Nitrogen moves the valence edge, and this design may miss by another amount.", "quench_ps": 13.8, "partly_crystallised": false, "strongest_bragg_peak_of_the_cations": 0.202, "barriers_ev": {"electrons": 0.23, "holes": 1.208}, "r2scan_gap_at_one_k_point_ev": 0.506, "largest_force_left_ev_angstrom": 0.165, "structure_from_learned_potential": {"lattice_angstrom": [[9.228, 5.328, 0.0], [-9.228, 5.328, 0.0], [0.0, 0.0, 45.74]], "sites_fractional": [["Si", 0.9983, 0.4987, 0.5995], ["Si", 0.1674, 0.841, 0.6001], ["Si", 0.0015, 0.0007, 0.5993], ["Si", 0.1608, 0.3302, 0.6], ["Si", 0.3307, 0.6691, 0.5989], ["Si", 0.3388, 0.1758, 0.5987], ["Si", 0.4976, 0.5033, 0.5975], ["Si", 0.6634, 0.8313, 0.5993], ["Si", 0.4986, 0.0004, 0.5996], ["Si", 0.6685, 0.3401, 0.5979], ["Si", 0.8345, 0.6666, 0.5996], ["Si", 0.8319, 0.1695, 0.5981], ["C", 0.1656, 0.6712, 0.5866], ["C", 0.3353, 0.005, 0.5859], ["C", 0.168, 0.1682, 0.5854], ["C", 0.3283, 0.5006, 0.5858], ["C", 0.4998, 0.8355, 0.5851], ["C", 0.5018, 0.3393, 0.5839], ["C", 0.668, 0.6689, 0.5854], ["C", 0.8319, 0.9999, 0.5866], ["C", 0.6638, 0.1678, 0.5858], ["C", 0.8351, 0.5033, 0.5846], ["C", 0.9999, 0.8342, 0.5858], ["C", 0.9988, 0.333, 0.5847], ["Si", 0.1663, 0.6676, 0.5446], ["Si", 0.3337, 0.0008, 0.5443], ["Si", 0.167, 0.1671, 0.5442], ["Si", 0.3318, 0.4998, 0.5442], ["Si", 0.5001, 0.8339, 0.544], ["Si", 0.5003, 0.3345, 0.5434], ["Si", 0.6673, 0.6671, 0.544], ["Si", 0.833, 0.9997, 0.5444], ["Si", 0.6657, 0.1665, 0.5441], ["Si", 0.8338, 0.5009, 0.5439], ["Si", 0.0002, 0.8331, 0.5443], ["Si", 1.0, 0.3333, 0.544], ["C", 0.1667, 0.5, 0.5304], ["C", 0.3333, 0.8333, 0.5304], ["C", 0.1667, 1.0, 0.5304], ["C", 0.3333, 0.3333, 0.5304], ["C", 0.5, 0.6667, 0.5304], ["C", 0.5, 0.1667, 0.5304], ["C", 0.6667, 0.5, 0.5304], ["C", 0.8333, 0.8333, 0.5304], ["C", 0.6667, 1.0, 0.5304], ["C", 0.8333, 0.3333, 0.5304], ["C", 0.0, 0.6667, 0.5304], ["C", 0.0, 0.1667, 0.5304], ["Si", 0.1667, 0.5, 0.489], ["Si", 0.3333, 0.8333, 0.489], ["Si", 0.1667, 1.0, 0.489], ["Si", 0.3333, 0.3333, 0.489], ["Si", 0.5, 0.6667, 0.489], ["Si", 0.5, 0.1667, 0.489], ["Si", 0.6667, 0.5, 0.489], ["Si", 0.8333, 0.8333, 0.489], ["Si", 0.6667, 1.0, 0.489], ["Si", 0.8333, 0.3333, 0.489], ["Si", 0.0, 0.6667, 0.489], ["Si", 0.0, 0.1667, 0.489], ["C", 0.1667, 0.6667, 0.4752], ["C", 0.3333, 0.0, 0.4752], ["C", 0.1667, 0.1667, 0.4752], ["C", 0.3333, 0.5, 0.4752], ["C", 0.5, 0.8333, 0.4752], ["C", 0.5, 0.3333, 0.4752], ["C", 0.6667, 0.6667, 0.4752], ["C", 0.8333, 0.0, 0.4752], ["C", 0.6667, 0.1667, 0.4752], ["C", 0.8333, 0.5, 0.4752], ["C", 0.0, 0.8333, 0.4752], ["C", 0.0, 0.3333, 0.4752], ["Si", 0.1667, 0.6667, 0.434], ["Si", 0.3333, 0.0, 0.434], ["Si", 0.1667, 0.1667, 0.434], ["Si", 0.3333, 0.5, 0.434], ["Si", 0.5, 0.8333, 0.434], ["Si", 0.5, 0.3333, 0.434], ["Si", 0.6667, 0.6667, 0.434], ["Si", 0.8333, 0.0, 0.434], ["Si", 0.6667, 0.1667, 0.434], ["Si", 0.8333, 0.5, 0.434], ["Si", 0.0, 0.8333, 0.434], ["Si", 0.0, 0.3333, 0.434], ["C", 1.0, 0.5, 0.4203], ["C", 0.1667, 0.8333, 0.4203], ["C", 0.0, 0.0, 0.4203], ["C", 0.1667, 0.3333, 0.4203], ["C", 0.3333, 0.6667, 0.4203], ["C", 0.3333, 0.1667, 0.4203], ["C", 0.5, 0.5, 0.4203], ["C", 0.6667, 0.8333, 0.4203], ["C", 0.5, 1.0, 0.4203], ["C", 0.6667, 0.3333, 0.4203], ["C", 0.8333, 0.6667, 0.4203], ["C", 0.8333, 0.1667, 0.4203], ["Si", 1.0, 0.5, 0.3789], ["Si", 0.1667, 0.8333, 0.3789], ["Si", 0.0, 0.0, 0.3789], ["Si", 0.1667, 0.3333, 0.3789], ["Si", 0.3333, 0.6667, 0.3789], ["Si", 0.3333, 0.1667, 0.3789], ["Si", 0.5, 0.5, 0.3789], ["Si", 0.6667, 0.8333, 0.3789], ["Si", 0.5, 1.0, 0.3789], ["Si", 0.6667, 0.3333, 0.3789], ["Si", 0.8333, 0.6667, 0.3789], ["Si", 0.8333, 0.1667, 0.3789], ["C", 0.1667, 0.6667, 0.3651], ["C", 0.3333, 0.0, 0.3651], ["C", 0.1667, 0.1667, 0.3651], ["C", 0.3333, 0.5, 0.3651], ["C", 0.5, 0.8333, 0.3651], ["C", 0.5, 0.3333, 0.3651], ["C", 0.6667, 0.6667, 0.3651], ["C", 0.8333, 0.0, 0.3651], ["C", 0.6667, 0.1667, 0.3651], ["C", 0.8333, 0.5, 0.3651], ["C", 0.0, 0.8333, 0.3651], ["C", 0.0, 0.3333, 0.3651], ["H", 0.1667, 0.6667, 0.3418], ["H", 0.3333, 0.0, 0.3418], ["H", 0.1667, 0.1667, 0.3418], ["H", 0.3333, 0.5, 0.3418], ["H", 0.5, 0.8333, 0.3418], ["H", 0.5, 0.3333, 0.3418], ["H", 0.6667, 0.6667, 0.3418], ["H", 0.8333, 0.0, 0.3418], ["H", 0.6667, 0.1667, 0.3418], ["H", 0.8333, 0.5, 0.3418], ["H", 0.0, 0.8333, 0.3418], ["H", 0.0, 0.3333, 0.3418], ["Si", 1.0, 0.5039, 0.0015], ["Si", 0.1639, 0.8364, 0.0007], ["Si", 0.9967, 0.0027, 0.9974], ["Si", 0.1718, 0.3347, 0.9955], ["Si", 0.3252, 0.6669, 0.9991], ["Si", 0.3332, 0.171, 0.0002], ["Si", 0.4984, 0.5017, 0.0007], ["Si", 0.6594, 0.8302, 0.9984], ["Si", 0.5015, 0.0006, 0.0005], ["Si", 0.6652, 0.3396, 0.0031], ["Si", 0.834, 0.6714, 0.0026], ["Si", 0.8324, 0.1742, 0.0002], ["C", 0.1653, 0.6699, 0.0147], ["C", 0.3351, 0.0024, 0.0123], ["C", 0.1638, 0.1661, 0.013], ["C", 0.332, 0.5045, 0.013], ["C", 0.4962, 0.8324, 0.0129], ["C", 0.4982, 0.336, 0.0154], ["C", 0.6653, 0.6703, 0.0135], ["C", 0.827, 0.0009, 0.0117], ["C", 0.6631, 0.1685, 0.014], ["C", 0.8337, 0.5031, 0.016], ["C", 0.9999, 0.839, 0.0139], ["C", 0.0031, 0.3359, 0.0122], ["Si", 0.1666, 0.6667, 0.0554], ["Si", 0.3338, 0.0006, 0.0548], ["Si", 0.1658, 0.1669, 0.0541], ["Si", 0.3323, 0.5004, 0.0543], ["Si", 0.4993, 0.8327, 0.0549], ["Si", 0.4992, 0.3339, 0.0558], ["Si", 0.666, 0.6676, 0.0551], ["Si", 0.8323, 1.0, 0.0542], ["Si", 0.6657, 0.1664, 0.0555], ["Si", 0.8338, 0.5006, 0.0562], ["Si", 0.0004, 0.835, 0.0551], ["Si", 0.0016, 0.3335, 0.0543], ["C", 0.1667, 0.5, 0.0687], ["C", 0.3333, 0.8333, 0.0687], ["C", 0.1667, 1.0, 0.0687], ["C", 0.3333, 0.3333, 0.0687], ["C", 0.5, 0.6667, 0.0687], ["C", 0.5, 0.1667, 0.0687], ["C", 0.6667, 0.5, 0.0687], ["C", 0.8333, 0.8333, 0.0687], ["C", 0.6667, 1.0, 0.0687], ["C", 0.8333, 0.3333, 0.0687], ["C", 0.0, 0.6667, 0.0687], ["C", 0.0, 0.1667, 0.0687], ["Si", 0.1667, 0.5, 0.1101], ["Si", 0.3333, 0.8333, 0.1101], ["Si", 0.1667, 1.0, 0.1101], ["Si", 0.3333, 0.3333, 0.1101], ["Si", 0.5, 0.6667, 0.1101], ["Si", 0.5, 0.1667, 0.1101], ["Si", 0.6667, 0.5, 0.1101], ["Si", 0.8333, 0.8333, 0.1101], ["Si", 0.6667, 1.0, 0.1101], ["Si", 0.8333, 0.3333, 0.1101], ["Si", 0.0, 0.6667, 0.1101], ["Si", 0.0, 0.1667, 0.1101], ["C", 0.1667, 0.6667, 0.1239], ["C", 0.3333, 0.0, 0.1239], ["C", 0.1667, 0.1667, 0.1239], ["C", 0.3333, 0.5, 0.1239], ["C", 0.5, 0.8333, 0.1239], ["C", 0.5, 0.3333, 0.1239], ["C", 0.6667, 0.6667, 0.1239], ["C", 0.8333, 0.0, 0.1239], ["C", 0.6667, 0.1667, 0.1239], ["C", 0.8333, 0.5, 0.1239], ["C", 0.0, 0.8333, 0.1239], ["C", 0.0, 0.3333, 0.1239], ["Si", 0.1667, 0.6667, 0.1652], ["Si", 0.3333, 0.0, 0.1652], ["Si", 0.1667, 0.1667, 0.1652], ["Si", 0.3333, 0.5, 0.1652], ["Si", 0.5, 0.8333, 0.1652], ["Si", 0.5, 0.3333, 0.1652], ["Si", 0.6667, 0.6667, 0.1652], ["Si", 0.8333, 0.0, 0.1652], ["Si", 0.6667, 0.1667, 0.1652], ["Si", 0.8333, 0.5, 0.1652], ["Si", 0.0, 0.8333, 0.1652], ["Si", 0.0, 0.3333, 0.1652], ["C", 1.0, 0.5, 0.1788], ["C", 0.1667, 0.8333, 0.1788], ["C", 0.0, 0.0, 0.1788], ["C", 0.1667, 0.3333, 0.1788], ["C", 0.3333, 0.6667, 0.1788], ["C", 0.3333, 0.1667, 0.1788], ["C", 0.5, 0.5, 0.1788], ["C", 0.6667, 0.8333, 0.1788], ["C", 0.5, 1.0, 0.1788], ["C", 0.6667, 0.3333, 0.1788], ["C", 0.8333, 0.6667, 0.1788], ["C", 0.8333, 0.1667, 0.1788], ["Si", 1.0, 0.5, 0.2202], ["Si", 0.1667, 0.8333, 0.2202], ["Si", 0.0, 0.0, 0.2202], ["Si", 0.1667, 0.3333, 0.2202], ["Si", 0.3333, 0.6667, 0.2202], ["Si", 0.3333, 0.1667, 0.2202], ["Si", 0.5, 0.5, 0.2202], ["Si", 0.6667, 0.8333, 0.2202], ["Si", 0.5, 1.0, 0.2202], ["Si", 0.6667, 0.3333, 0.2202], ["Si", 0.8333, 0.6667, 0.2202], ["Si", 0.8333, 0.1667, 0.2202], ["C", 0.1667, 0.6667, 0.234], ["C", 0.3333, 0.0, 0.234], ["C", 0.1667, 0.1667, 0.234], ["C", 0.3333, 0.5, 0.234], ["C", 0.5, 0.8333, 0.234], ["C", 0.5, 0.3333, 0.234], ["C", 0.6667, 0.6667, 0.234], ["C", 0.8333, 0.0, 0.234], ["C", 0.6667, 0.1667, 0.234], ["C", 0.8333, 0.5, 0.234], ["C", 0.0, 0.8333, 0.234], ["C", 0.0, 0.3333, 0.234], ["H", 0.1667, 0.6667, 0.2574], ["H", 0.3333, 0.0, 0.2574], ["H", 0.1667, 0.1667, 0.2574], ["H", 0.3333, 0.5, 0.2574], ["H", 0.5, 0.8333, 0.2574], ["H", 0.5, 0.3333, 0.2574], ["H", 0.6667, 0.6667, 0.2574], ["H", 0.8333, 0.0, 0.2574], ["H", 0.6667, 0.1667, 0.2574], ["H", 0.8333, 0.5, 0.2574], ["H", 0.0, 0.8333, 0.2574], ["H", 0.0, 0.3333, 0.2574], ["O", 0.8166, 0.1643, 0.634], ["O", 0.6974, 0.6354, 0.685], ["O", 0.9888, 0.8204, 0.681], ["Si", 0.5109, 0.356, 0.6475], ["N", 0.7969, 0.5038, 0.9194], ["N", 0.3306, 0.8437, 0.8591], ["Ti", 0.6907, 0.0511, 0.665], ["Si", 0.3542, 0.3385, 0.9503], ["N", 0.3462, 0.6855, 0.637], ["Ti", 0.8286, 0.383, 0.6581], ["Ti", 0.3341, 0.8892, 0.7208], ["N", 0.967, 0.9856, 0.9608], ["Si", 0.685, 0.115, 0.9415], ["Si", 0.6536, 0.5244, 0.7529], ["N", 0.3128, 0.6939, 0.96], ["O", 0.5338, 0.4856, 0.8365], ["O", 0.8893, 0.7781, 0.9044], ["Si", 0.4783, 0.812, 0.9458], ["Ti", 0.7987, 0.282, 0.8259], ["Ti", 0.5942, 0.6619, 0.8122], ["N", 0.661, 0.3516, 0.6352], ["O", 0.2203, 0.601, 0.8226], ["O", 0.4101, 0.8673, 0.8015], ["Si", 0.1433, 0.6816, 0.9491], ["O", 0.7552, 0.9179, 0.7336], ["Si", 0.6739, 0.9577, 0.8313], ["O", 0.163, 0.8288, 0.965], ["N", 0.4538, 0.8364, 0.7427], ["O", 0.636, 0.8063, 0.6358], ["O", 0.2269, 0.3556, 0.8252], ["O", 0.3513, 0.1462, 0.8422], ["Ti", 0.8637, 0.9265, 0.9291], ["O", 0.089, 0.924, 0.8601], ["Si", 0.4875, 0.6577, 0.649], ["O", 0.4275, 0.3438, 0.9185], ["O", 0.4357, 0.0739, 0.7044], ["O", 0.0906, 0.6891, 0.9158], ["O", 0.6832, 0.6007, 0.784], ["O", 0.1696, 0.4328, 0.7729], ["O", 0.3786, 0.2758, 0.7888], ["O", 0.6252, 0.3735, 0.8742], ["O", 0.4865, 0.9773, 0.6374], ["O", 0.8403, 0.6655, 0.6355], ["O", 0.6875, 0.3641, 0.9675], ["O", 0.8922, 0.2872, 0.8594], ["Ti", 0.5206, 0.9938, 0.7725], ["Ti", 0.9761, 0.5978, 0.7255], ["Si", 0.9987, 0.345, 0.7665], ["N", 0.3746, 0.0432, 0.7619], ["O", 0.6232, 0.1894, 0.9206], ["N", 0.7496, 0.2184, 0.6892], ["Ti", 0.8518, 0.973, 0.7699], ["O", 0.5305, 0.9873, 0.9608], ["Si", 0.3965, 0.217, 0.7577], ["O", 0.3539, 0.1927, 0.9651], ["N", 0.191, 0.8655, 0.6384], ["O", 0.0611, 0.236, 0.7044], ["O", 0.67, 0.0907, 0.8106], ["O", 0.7022, 0.8822, 0.7988], ["O", 0.8197, 0.5879, 0.7402], ["N", 0.4919, 0.5047, 0.6357], ["Si", 0.2114, 0.2257, 0.7082], ["Ti", 0.2469, 0.9504, 0.8417], ["O", 0.1371, 0.3043, 0.6354], ["O", 0.841, 0.038, 0.6807], ["Ti", 0.9121, 0.8905, 0.8669], ["O", 0.8123, 0.1938, 0.9652], ["N", 0.6401, 0.0277, 0.8667], ["O", 0.8286, 0.656, 0.967], ["O", 0.2858, 0.7964, 0.6852], ["Si", 0.3243, 0.8282, 0.6509], ["O", 0.8901, 0.5506, 0.6855], ["Ti", 0.3733, 0.3146, 0.8267], ["O", 0.8406, 0.0071, 0.8437], ["Ti", 0.5647, 0.7895, 0.7193], ["N", 0.4304, 0.5964, 0.7945], ["N", 0.5247, 0.7836, 0.8439], ["O", 0.5691, 0.5899, 0.7315], ["Ti", 0.1563, 0.9121, 0.7688], ["N", 0.1359, 0.778, 0.7388], ["O", 0.7683, 0.7222, 0.8453], ["Si", 0.8478, 0.6708, 0.671], ["N", 0.204, 0.339, 0.9599], ["O", 0.6194, 0.8064, 0.9609], ["O", 0.4712, 0.818, 0.9102], ["O", 0.1636, 0.8701, 0.8062], ["N", 0.9793, 0.4721, 0.6357], ["Ti", 0.8378, 0.1312, 0.7202], ["N", 0.9344, 0.1662, 0.7583], ["Si", 0.2573, 0.4919, 0.8035], ["Ti", 0.8311, 0.1152, 0.88], ["O", 0.7444, 0.031, 0.9218], ["O", 0.2451, 0.1693, 0.7392], ["O", 0.7409, 0.4126, 0.821], ["O", 0.5353, 0.3718, 0.6827], ["O", 0.9702, 0.4321, 0.7395], ["Si", 0.1076, 0.9493, 0.6593], ["N", 0.5618, 0.3423, 0.7441], ["O", 0.569, 0.9029, 0.6898], ["O", 0.3424, 0.3908, 0.7051], ["O", 0.9263, 0.3517, 0.7969], ["N", 0.1737, 0.105, 0.6801], ["Ti", 0.7326, 0.5272, 0.8488], ["N", 0.674, 0.1251, 0.7437], ["O", 0.4959, 0.4855, 0.9655], ["N", 0.0114, 0.9978, 0.6363], ["O", 0.37, 0.2086, 0.6342], ["N", 0.996, 0.5301, 0.9641], ["N", 0.9463, 0.0368, 0.8942], ["Si", 0.5181, 0.5084, 0.6982], ["Ti", 0.6084, 0.2139, 0.7184], ["Si", 0.3607, 0.7584, 0.8291], ["O", 0.9137, 0.6032, 0.8673], ["Si", 0.4892, 0.8707, 0.8751], ["O", 0.9947, 0.9325, 0.7701], ["Ti", 0.0351, 0.1546, 0.6618], ["Si", 0.8296, 0.5115, 0.9548], ["O", 0.4743, 0.6347, 0.6847], ["Ti", 0.6016, 0.3481, 0.9116], ["Si", 0.931, 0.6467, 0.9012]]}, "structure_after_r2scan": {"lattice_angstrom": [[9.228, 5.328, 0.0], [-9.228, 5.328, 0.0], [0.0, 0.0, 45.74]], "sites_fractional": [["Si", 0.9991, 0.4966, 0.5994], ["Si", 0.1686, 0.8382, 0.6002], ["Si", 0.0035, 0.9987, 0.5997], ["Si", 0.1612, 0.3271, 0.6], ["Si", 0.3321, 0.6659, 0.5988], ["Si", 0.3398, 0.1733, 0.5985], ["Si", 0.4986, 0.5005, 0.5974], ["Si", 0.6639, 0.8286, 0.5994], ["Si", 0.4989, 0.9973, 0.5996], ["Si", 0.6694, 0.3375, 0.5977], ["Si", 0.8355, 0.6647, 0.5997], ["Si", 0.832, 0.168, 0.5981], ["C", 0.1669, 0.669, 0.5865], ["C", 0.3358, 0.0029, 0.5859], ["C", 0.1688, 0.1662, 0.5854], ["C", 0.3291, 0.4979, 0.5858], ["C", 0.5007, 0.8334, 0.585], ["C", 0.5025, 0.337, 0.5838], ["C", 0.669, 0.6668, 0.5855], ["C", 0.8329, 0.9985, 0.5872], ["C", 0.6641, 0.1654, 0.5857], ["C", 0.8359, 0.5017, 0.5845], ["C", 0.0004, 0.8319, 0.5859], ["C", 0.9996, 0.3311, 0.5847], ["Si", 0.1665, 0.6671, 0.5446], ["Si", 0.3339, 0.0005, 0.5443], ["Si", 0.1671, 0.1666, 0.5443], ["Si", 0.3318, 0.4991, 0.5442], ["Si", 0.5003, 0.8335, 0.544], ["Si", 0.5005, 0.3342, 0.5434], ["Si", 0.6675, 0.6667, 0.5441], ["Si", 0.8332, 0.9993, 0.5446], ["Si", 0.6656, 0.1659, 0.5441], ["Si", 0.8339, 0.5006, 0.5439], ["Si", 0.0004, 0.8327, 0.5444], ["Si", 0.0001, 0.3328, 0.544], ["C", 0.1667, 0.5, 0.5304], ["C", 0.3333, 0.8333, 0.5304], ["C", 0.1667, 1.0, 0.5304], ["C", 0.3333, 0.3333, 0.5304], ["C", 0.5, 0.6667, 0.5304], ["C", 0.5, 0.1667, 0.5304], ["C", 0.6667, 0.5, 0.5304], ["C", 0.8333, 0.8333, 0.5304], ["C", 0.6667, 1.0, 0.5304], ["C", 0.8333, 0.3333, 0.5304], ["C", 0.0, 0.6667, 0.5304], ["C", 0.0, 0.1667, 0.5304], ["Si", 0.1667, 0.5, 0.489], ["Si", 0.3333, 0.8333, 0.489], ["Si", 0.1667, 1.0, 0.489], ["Si", 0.3333, 0.3333, 0.489], ["Si", 0.5, 0.6667, 0.489], ["Si", 0.5, 0.1667, 0.489], ["Si", 0.6667, 0.5, 0.489], ["Si", 0.8333, 0.8333, 0.489], ["Si", 0.6667, 1.0, 0.489], ["Si", 0.8333, 0.3333, 0.489], ["Si", 0.0, 0.6667, 0.489], ["Si", 0.0, 0.1667, 0.489], ["C", 0.1667, 0.6667, 0.4752], ["C", 0.3333, 0.0, 0.4752], ["C", 0.1667, 0.1667, 0.4752], ["C", 0.3333, 0.5, 0.4752], ["C", 0.5, 0.8333, 0.4752], ["C", 0.5, 0.3333, 0.4752], ["C", 0.6667, 0.6667, 0.4752], ["C", 0.8333, 0.0, 0.4752], ["C", 0.6667, 0.1667, 0.4752], ["C", 0.8333, 0.5, 0.4752], ["C", 0.0, 0.8333, 0.4752], ["C", 0.0, 0.3333, 0.4752], ["Si", 0.1667, 0.6667, 0.434], ["Si", 0.3333, 0.0, 0.434], ["Si", 0.1667, 0.1667, 0.434], ["Si", 0.3333, 0.5, 0.434], ["Si", 0.5, 0.8333, 0.434], ["Si", 0.5, 0.3333, 0.434], ["Si", 0.6667, 0.6667, 0.434], ["Si", 0.8333, 0.0, 0.434], ["Si", 0.6667, 0.1667, 0.434], ["Si", 0.8333, 0.5, 0.434], ["Si", 0.0, 0.8333, 0.434], ["Si", 0.0, 0.3333, 0.434], ["C", 1.0, 0.5, 0.4203], ["C", 0.1667, 0.8333, 0.4203], ["C", 0.0, 0.0, 0.4203], ["C", 0.1667, 0.3333, 0.4203], ["C", 0.3333, 0.6667, 0.4203], ["C", 0.3333, 0.1667, 0.4203], ["C", 0.5, 0.5, 0.4203], ["C", 0.6667, 0.8333, 0.4203], ["C", 0.5, 1.0, 0.4203], ["C", 0.6667, 0.3333, 0.4203], ["C", 0.8333, 0.6667, 0.4203], ["C", 0.8333, 0.1667, 0.4203], ["Si", 1.0, 0.5, 0.3789], ["Si", 0.1667, 0.8333, 0.3789], ["Si", 0.0, 0.0, 0.3789], ["Si", 0.1667, 0.3333, 0.3789], ["Si", 0.3333, 0.6667, 0.3789], ["Si", 0.3333, 0.1667, 0.3789], ["Si", 0.5, 0.5, 0.3789], ["Si", 0.6667, 0.8333, 0.3789], ["Si", 0.5, 1.0, 0.3789], ["Si", 0.6667, 0.3333, 0.3789], ["Si", 0.8333, 0.6667, 0.3789], ["Si", 0.8333, 0.1667, 0.3789], ["C", 0.1667, 0.6667, 0.3651], ["C", 0.3333, 0.0, 0.3651], ["C", 0.1667, 0.1667, 0.3651], ["C", 0.3333, 0.5, 0.3651], ["C", 0.5, 0.8333, 0.3651], ["C", 0.5, 0.3333, 0.3651], ["C", 0.6667, 0.6667, 0.3651], ["C", 0.8333, 0.0, 0.3651], ["C", 0.6667, 0.1667, 0.3651], ["C", 0.8333, 0.5, 0.3651], ["C", 0.0, 0.8333, 0.3651], ["C", 0.0, 0.3333, 0.3651], ["H", 0.1667, 0.6667, 0.3418], ["H", 0.3333, 0.0, 0.3418], ["H", 0.1667, 0.1667, 0.3418], ["H", 0.3333, 0.5, 0.3418], ["H", 0.5, 0.8333, 0.3418], ["H", 0.5, 0.3333, 0.3418], ["H", 0.6667, 0.6667, 0.3418], ["H", 0.8333, 0.0, 0.3418], ["H", 0.6667, 0.1667, 0.3418], ["H", 0.8333, 0.5, 0.3418], ["H", 0.0, 0.8333, 0.3418], ["H", 0.0, 0.3333, 0.3418], ["Si", 1.0, 0.5016, 0.0017], ["Si", 0.1637, 0.8342, 0.0006], ["Si", 0.9966, 0.0004, 0.9976], ["Si", 0.1726, 0.3324, 0.9954], ["Si", 0.3256, 0.6648, 0.9994], ["Si", 0.3335, 0.1691, 0.0002], ["Si", 0.4983, 0.4997, 0.0008], ["Si", 0.6596, 0.8282, 0.9988], ["Si", 0.5015, 0.9983, 0.0006], ["Si", 0.6645, 0.3372, 0.003], ["Si", 0.8334, 0.6692, 0.0023], ["Si", 0.8322, 0.172, 0.0002], ["C", 0.1654, 0.6683, 0.0148], ["C", 0.3349, 0.0005, 0.0122], ["C", 0.1641, 0.1644, 0.013], ["C", 0.332, 0.5026, 0.0131], ["C", 0.4963, 0.8311, 0.0131], ["C", 0.4983, 0.3342, 0.0154], ["C", 0.6655, 0.6683, 0.0136], ["C", 0.8273, 0.9997, 0.0118], ["C", 0.663, 0.1666, 0.0139], ["C", 0.8331, 0.5011, 0.0159], ["C", 0.9997, 0.8366, 0.0139], ["C", 0.0026, 0.3338, 0.0123], ["Si", 0.1666, 0.6664, 0.0554], ["Si", 0.3338, 0.0002, 0.0547], ["Si", 0.1657, 0.1662, 0.0541], ["Si", 0.3323, 0.5001, 0.0544], ["Si", 0.4992, 0.8323, 0.0549], ["Si", 0.4993, 0.3335, 0.0557], ["Si", 0.6661, 0.6672, 0.0551], ["Si", 0.8323, 0.9996, 0.0541], ["Si", 0.6654, 0.1661, 0.0554], ["Si", 0.8336, 0.5003, 0.0561], ["Si", 0.0004, 0.8344, 0.055], ["Si", 0.0016, 0.3331, 0.0542], ["C", 0.1667, 0.5, 0.0687], ["C", 0.3333, 0.8333, 0.0687], ["C", 0.1667, 1.0, 0.0687], ["C", 0.3333, 0.3333, 0.0687], ["C", 0.5, 0.6667, 0.0687], ["C", 0.5, 0.1667, 0.0687], ["C", 0.6667, 0.5, 0.0687], ["C", 0.8333, 0.8333, 0.0687], ["C", 0.6667, 1.0, 0.0687], ["C", 0.8333, 0.3333, 0.0687], ["C", 0.0, 0.6667, 0.0687], ["C", 0.0, 0.1667, 0.0687], ["Si", 0.1667, 0.5, 0.1101], ["Si", 0.3333, 0.8333, 0.1101], ["Si", 0.1667, 1.0, 0.1101], ["Si", 0.3333, 0.3333, 0.1101], ["Si", 0.5, 0.6667, 0.1101], ["Si", 0.5, 0.1667, 0.1101], ["Si", 0.6667, 0.5, 0.1101], ["Si", 0.8333, 0.8333, 0.1101], ["Si", 0.6667, 1.0, 0.1101], ["Si", 0.8333, 0.3333, 0.1101], ["Si", 0.0, 0.6667, 0.1101], ["Si", 0.0, 0.1667, 0.1101], ["C", 0.1667, 0.6667, 0.1239], ["C", 0.3333, 0.0, 0.1239], ["C", 0.1667, 0.1667, 0.1239], ["C", 0.3333, 0.5, 0.1239], ["C", 0.5, 0.8333, 0.1239], ["C", 0.5, 0.3333, 0.1239], ["C", 0.6667, 0.6667, 0.1239], ["C", 0.8333, 0.0, 0.1239], ["C", 0.6667, 0.1667, 0.1239], ["C", 0.8333, 0.5, 0.1239], ["C", 0.0, 0.8333, 0.1239], ["C", 0.0, 0.3333, 0.1239], ["Si", 0.1667, 0.6667, 0.1652], ["Si", 0.3333, 0.0, 0.1652], ["Si", 0.1667, 0.1667, 0.1652], ["Si", 0.3333, 0.5, 0.1652], ["Si", 0.5, 0.8333, 0.1652], ["Si", 0.5, 0.3333, 0.1652], ["Si", 0.6667, 0.6667, 0.1652], ["Si", 0.8333, 0.0, 0.1652], ["Si", 0.6667, 0.1667, 0.1652], ["Si", 0.8333, 0.5, 0.1652], ["Si", 0.0, 0.8333, 0.1652], ["Si", 0.0, 0.3333, 0.1652], ["C", 1.0, 0.5, 0.1788], ["C", 0.1667, 0.8333, 0.1788], ["C", 0.0, 0.0, 0.1788], ["C", 0.1667, 0.3333, 0.1788], ["C", 0.3333, 0.6667, 0.1788], ["C", 0.3333, 0.1667, 0.1788], ["C", 0.5, 0.5, 0.1788], ["C", 0.6667, 0.8333, 0.1788], ["C", 0.5, 1.0, 0.1788], ["C", 0.6667, 0.3333, 0.1788], ["C", 0.8333, 0.6667, 0.1788], ["C", 0.8333, 0.1667, 0.1788], ["Si", 1.0, 0.5, 0.2202], ["Si", 0.1667, 0.8333, 0.2202], ["Si", 0.0, 0.0, 0.2202], ["Si", 0.1667, 0.3333, 0.2202], ["Si", 0.3333, 0.6667, 0.2202], ["Si", 0.3333, 0.1667, 0.2202], ["Si", 0.5, 0.5, 0.2202], ["Si", 0.6667, 0.8333, 0.2202], ["Si", 0.5, 1.0, 0.2202], ["Si", 0.6667, 0.3333, 0.2202], ["Si", 0.8333, 0.6667, 0.2202], ["Si", 0.8333, 0.1667, 0.2202], ["C", 0.1667, 0.6667, 0.234], ["C", 0.3333, 0.0, 0.234], ["C", 0.1667, 0.1667, 0.234], ["C", 0.3333, 0.5, 0.234], ["C", 0.5, 0.8333, 0.234], ["C", 0.5, 0.3333, 0.234], ["C", 0.6667, 0.6667, 0.234], ["C", 0.8333, 0.0, 0.234], ["C", 0.6667, 0.1667, 0.234], ["C", 0.8333, 0.5, 0.234], ["C", 0.0, 0.8333, 0.234], ["C", 0.0, 0.3333, 0.234], ["H", 0.1667, 0.6667, 0.2574], ["H", 0.3333, 0.0, 0.2574], ["H", 0.1667, 0.1667, 0.2574], ["H", 0.3333, 0.5, 0.2574], ["H", 0.5, 0.8333, 0.2574], ["H", 0.5, 0.3333, 0.2574], ["H", 0.6667, 0.6667, 0.2574], ["H", 0.8333, 0.0, 0.2574], ["H", 0.6667, 0.1667, 0.2574], ["H", 0.8333, 0.5, 0.2574], ["H", 0.0, 0.8333, 0.2574], ["H", 0.0, 0.3333, 0.2574], ["O", 0.8153, 0.1676, 0.6341], ["O", 0.7021, 0.6301, 0.6853], ["O", 0.9927, 0.8125, 0.6813], ["Si", 0.5137, 0.3525, 0.6473], ["N", 0.8001, 0.4963, 0.9194], ["N", 0.3372, 0.8348, 0.8585], ["Ti", 0.6964, 0.0476, 0.6653], ["Si", 0.3547, 0.3363, 0.9502], ["N", 0.3482, 0.6801, 0.637], ["Ti", 0.8321, 0.3748, 0.6573], ["Ti", 0.3375, 0.8791, 0.7213], ["N", 0.9668, 0.9798, 0.9609], ["Si", 0.687, 0.1079, 0.9414], ["Si", 0.6584, 0.5134, 0.753], ["N", 0.3139, 0.6919, 0.9602], ["O", 0.5391, 0.474, 0.8367], ["O", 0.8899, 0.7671, 0.9042], ["Si", 0.4796, 0.8063, 0.9459], ["Ti", 0.8032, 0.2676, 0.8259], ["Ti", 0.6007, 0.6497, 0.8123], ["N", 0.664, 0.3483, 0.6351], ["O", 0.2246, 0.5866, 0.8232], ["O", 0.4142, 0.8484, 0.8005], ["Si", 0.1454, 0.6785, 0.9493], ["O", 0.7654, 0.9085, 0.7335], ["Si", 0.6789, 0.9449, 0.8316], ["O", 0.1626, 0.8249, 0.9649], ["N", 0.4602, 0.8265, 0.7426], ["O", 0.6365, 0.8011, 0.6359], ["O", 0.2256, 0.338, 0.8248], ["O", 0.3556, 0.1368, 0.8427], ["Ti", 0.865, 0.9162, 0.9295], ["O", 0.0948, 0.9109, 0.8615], ["Si", 0.4889, 0.6521, 0.6491], ["O", 0.431, 0.3426, 0.9186], ["O", 0.4431, 0.0655, 0.7059], ["O", 0.0948, 0.6841, 0.9157], ["O", 0.6905, 0.5896, 0.7842], ["O", 0.1743, 0.423, 0.7728], ["O", 0.3844, 0.2637, 0.7892], ["O", 0.6293, 0.3655, 0.8751], ["O", 0.4872, 0.9723, 0.6375], ["O", 0.8428, 0.6623, 0.6356], ["O", 0.6877, 0.3613, 0.9672], ["O", 0.8988, 0.2755, 0.8589], ["Ti", 0.5257, 0.9821, 0.7732], ["Ti", 0.9805, 0.5863, 0.7255], ["Si", 0.0039, 0.3336, 0.7663], ["N", 0.3779, 0.0303, 0.763], ["O", 0.6233, 0.181, 0.9207], ["N", 0.7576, 0.2137, 0.6898], ["Ti", 0.859, 0.9621, 0.77], ["O", 0.5328, 0.9823, 0.9607], ["Si", 0.4017, 0.2048, 0.7582], ["O", 0.3549, 0.1908, 0.965], ["N", 0.193, 0.8588, 0.6386], ["O", 0.0683, 0.2263, 0.7043], ["O", 0.6733, 0.0756, 0.8102], ["O", 0.7096, 0.8702, 0.7989], ["O", 0.8254, 0.578, 0.7404], ["N", 0.4935, 0.5004, 0.6356], ["Si", 0.2192, 0.2177, 0.7086], ["Ti", 0.2511, 0.9404, 0.8423], ["O", 0.1378, 0.2998, 0.6354], ["O", 0.8492, 0.0347, 0.6801], ["Ti", 0.9157, 0.8773, 0.867], ["O", 0.8125, 0.1897, 0.9651], ["N", 0.6461, 0.0186, 0.8666], ["O", 0.8272, 0.6517, 0.9668], ["O", 0.2956, 0.7922, 0.6852], ["Si", 0.3271, 0.8226, 0.6508], ["O", 0.8918, 0.5416, 0.6856], ["Ti", 0.377, 0.3045, 0.8269], ["O", 0.8454, 0.9948, 0.8441], ["Ti", 0.5727, 0.7824, 0.7196], ["N", 0.4344, 0.5791, 0.7955], ["N", 0.5296, 0.7727, 0.8444], ["O", 0.5751, 0.5803, 0.7318], ["Ti", 0.1612, 0.8981, 0.77], ["N", 0.1404, 0.766, 0.7392], ["O", 0.7713, 0.7091, 0.8455], ["Si", 0.8515, 0.663, 0.6711], ["N", 0.2038, 0.3353, 0.9597], ["O", 0.619, 0.8013, 0.9615], ["O", 0.4765, 0.8119, 0.9103], ["O", 0.169, 0.8543, 0.8071], ["N", 0.9827, 0.4715, 0.6357], ["Ti", 0.8421, 0.1194, 0.7202], ["N", 0.9422, 0.155, 0.7578], ["Si", 0.2594, 0.4774, 0.8038], ["Ti", 0.837, 0.1056, 0.8803], ["O", 0.749, 0.0251, 0.9219], ["O", 0.252, 0.1595, 0.7393], ["O", 0.7417, 0.3953, 0.8216], ["O", 0.5379, 0.3674, 0.6825], ["O", 0.9726, 0.4191, 0.7393], ["Si", 0.111, 0.9418, 0.6597], ["N", 0.5678, 0.3312, 0.7448], ["O", 0.5818, 0.9007, 0.6905], ["O", 0.3474, 0.3842, 0.7058], ["O", 0.9291, 0.3381, 0.7964], ["N", 0.1793, 0.0971, 0.6804], ["Ti", 0.7377, 0.5148, 0.8491], ["N", 0.6806, 0.1144, 0.7439], ["O", 0.4957, 0.4838, 0.9655], ["N", 0.0182, 0.9947, 0.6368], ["O", 0.3731, 0.2056, 0.634], ["N", 0.9975, 0.5285, 0.9644], ["N", 0.949, 0.0239, 0.8945], ["Si", 0.5224, 0.5027, 0.6983], ["Ti", 0.6171, 0.2053, 0.7191], ["Si", 0.3653, 0.7446, 0.8292], ["O", 0.9187, 0.5915, 0.8674], ["Si", 0.4948, 0.8622, 0.875], ["O", 0.002, 0.9225, 0.7716], ["Ti", 0.0423, 0.1505, 0.6623], ["Si", 0.8314, 0.5084, 0.955], ["O", 0.4782, 0.6286, 0.6849], ["Ti", 0.6033, 0.3412, 0.9125], ["Si", 0.935, 0.638, 0.9012]]}, "definitions": "The barrier for holes is the channel's valence edge less the insulator's, and that for electrons is the insulator's conduction edge less the channel's. By our own rule, the glass's valence edge passes over one filled level for every 20 anions, which in oxides usually puts it 0.2 to 0.7 eV under the highest, and with nitrogen can put it further. Its conduction edge passes over up to as many empty levels that are spread over fewer than ten atoms.", "run_times": ["r²SCAN and HSE06 on the channel's crystal (8 atoms): 8 s on 16 vCPUs (Intel Xeon).", "melt, quench and vibrations of the glass with PET-MAD, 6 runs (115 atoms): 1,496 to 3,101 s each on 4 vCPUs (AMD EPYC).", "r²SCAN relaxation of the glass in the DFT code, 6 runs (115 atoms): 349 to 1,073 s each on 16 vCPUs (Intel Xeon).", "levels of the glass in the DFT code, once with HSE06 and twice with dielectric-dependent PBE0, 6 runs (115 atoms): 582 to 804 s each on 16 vCPUs (Intel Xeon).", "melt and quench of the insulator on the channel with PET-MAD, 10 runs (288 atoms): 1,147 to 1,792 s each on 16 vCPUs (AMD EPYC).", "r²SCAN relaxation of the stack in the DFT code, 10 runs (384 atoms): 195 to 836 s each on 16 vCPUs (Intel Xeon)."]}